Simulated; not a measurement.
{"series": "Interstitial Ni at the dislocations of AlP", "what_changes": "the dislocation", "about": "These values are gathered from the members' own records, and the series may have further members that aren't given here. A pair of members is compared in the methods that have both. The methods disagree on it if two put it in opposite orders, each by more than any stated margin, and it's otherwise too close to tell if one is within that margin. Signs are counted likewise. A percentage is null where the mean size is within the margin. Agreement between methods doesn't show that they're right.", "quantities": [{"quantity": "the binding energy at the best place found, with the Fermi level at mid-gap unless a note says otherwise, in eV (positive for attraction)", "methods_and_checks": ["Plane-wave PAW DFT, on periodic arrays of dislocations 1 to 4 nm apart. r²SCAN relaxed the structures, and the other methods are single points. This kind of calculation missed its small check against measurements. In Si, r²SCAN binds neutral O 44% and neutral B 90% more strongly than measured, and neutral Au 53% more weakly, though measurements average over sites. A weaker check of sites, mostly against images of nitride alloys, passed with 9 of 10: in eight cases in GaN, AlN and diamond (four from one experiment) r²SCAN puts the solute on the observed side of the core, as its size alone would, and in GaN it picks the dislocation that gathers more Al, but not the one that gathers more Mg. Binding energies in other hosts, and the charge levels, are unchecked."], "members": [{"member": "30° Shockley partial (Al core)", "note": "Its charge is +1 at the core and 0 in the perfect crystal. Its Fermi level is 55% of the way up the gap. In HSE06 the clean cell would itself take up charge at that Fermi level, so the neutral line isn't the true reference there. Its record lists other doubts.", "r²SCAN": 0.49, "HSE06": 0.52, "dielectric-dependent r²SCAN hybrid": 0.57}, {"member": "30° Shockley partial (P core)", "note": "Its charge is −1 at the core and 0 in the perfect crystal. In r²SCAN the clean cell would itself take up charge at that Fermi level, so the neutral line isn't the true reference there. Its record lists other doubts.", "dielectric-dependent r²SCAN hybrid": 0.5}]}]}